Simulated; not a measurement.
{"formula": "CsK3S2", "space_group": "P-4m2", "property": "effective masses", "method": {"name": "r²SCAN+rVV10 without spin–orbit coupling or phonons, as the bare bands' conductivity masses, averaged over each edge's carriers at 300 K", "program": "The DFT code and BoltzTraP2 26.3.1", "known_error": "In our tests against HSE06 with spin–orbit coupling, r²SCAN's mean masses were 8% off for the electrons of 12 semiconductors and 13% off for the holes of nine, which were mostly too light."}, "notes": ["A carrier's mass is the harmonic mean over directions.", "The distance to the next band is the least at one k-point, among the states within 0.1 eV of the edge.", "The remaining notes are on the crystal's structure and ground state.", "The gap in r²SCAN+rVV10 is typically 20 to 30% too narrow, by our tests."], "structure": {"cell": {"a": 5.352, "c": 7.567}, "sites": [["Cs", "1a", 0, 0, 0], ["K", "1b", 0.5, 0.5, 0], ["K", "1c", 0.5, 0.5, 0.5], ["K", "1d", 0, 0, 0.5], ["S", "2g", 0, 0.5, 0.2667]], "relaxed_in": "r²SCAN+rVV10", "starting_structure": "a calculated one from the Open Quantum Materials Database"}, "values": {"electron_mass_mₑ": 0.38, "electron_masses_by_direction_mₑ": {"in the ab plane": 0.38, "along c": 0.39}, "electron_density_of_states_mass_mₑ": 0.37, "effective_density_of_conduction_states_at_300_K_per_cm3": 5.7e+18, "conduction_bottom_at": "Γ", "distance_to_the_next_conduction_band_eV": 0.76, "hole_mass_mₑ": 2.7, "hole_masses_by_direction_mₑ": {"in the ab plane": 3.7, "along c": 1.8}, "hole_density_of_states_mass_mₑ": 2.6, "effective_density_of_valence_states_at_300_K_per_cm3": 1e+20, "valence_top_at": "M", "distance_to_the_next_valence_band_eV": 0.11}, "ground_state": {"method": "r²SCAN+rVV10", "program": "dft", "energy_above_hull_meV_per_atom": 49, "magnetic_order": "none"}, "notes_on_the_results": {"notes": ["The remaining notes are on the crystal's structure and ground state.", "Another structure of this formula, one from Alexandria in space group Pmc2_1, lies 34 meV per atom below the crystal."]}, "run_times": {"this_property": ["r²SCAN+rVV10 single point with band energies, 3 runs (6 atoms, 36 k-points): from 12 s (bands at 19 k-points) to 38 s (bands at 77 k-points) on 4 vCPUs (Intel Xeon), summing to 63 s.", "r²SCAN+rVV10 single point with band energies, 3 runs (6 atoms, 36 k-points): from 5 s (bands at 146 k-points) to 9 s (bands at 320 k-points) on 16 vCPUs, summing to 23 s.", "BoltzTraP2, band interpolation and Boltzmann transport (6 atoms, 5 bands, 241 irreducible k-points): 12 s on 4 vCPUs (AMD EPYC).", "Together these used 11 vCPU-minutes."]}}